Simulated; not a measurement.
{"formula": "RhInGa", "space_group": "P-62m", "property": "Bader charges", "method": {"name": "r²SCAN, with Bader's analysis of the density", "program": "our DFT code", "known_error": "In our tests on over 100 crystals, our DFT code's and VASP's mean charges of an element differed by 0.01 e in the median, and by about 0.3 e at most, in perchlorates, where our DFT code's match a calculation with all the electrons."}, "notes": ["Sites are numbered by element in the order of the structure's list, and are given only where an element's atoms differ by 0.05 e or more.", "A Bader charge is not an oxidation state: in a salt it's usually smaller, and in an alloy it also counts how the atoms share the space.", "Our own script averages the atoms' charges, and gives any maximum of the density on a bond between two like atoms of a non-metal or metalloid to those atoms.", "Electrons between the atoms, as in an electride, count as an atom's unless the density has a maximum there."], "structure": {"cell": {"a": 7.055, "c": 3.533}, "sites": [["Rh", "1a", 0, 0, 0], ["Rh", "2d", "1/3", "2/3", 0.5], ["In", "3f", 0.3925, 0, 0], ["Ga", "3g", 0.735, 0, 0.5]], "relaxed_in": "r²SCAN", "starting_structure": "a calculated one from the Alexandria database"}, "values": {"mean_charges_e": {"Rh": -0.95, "In": 0.59, "Ga": 0.36}, "charges_of_unlike_sites_e": {"Rh1": -1.05, "Rh2": -0.9}, "mean_basin_volumes_Å3": {"Rh": 19.4, "In": 17.1, "Ga": 14.3}}, "ground_state": {"method": "r²SCAN", "program": "our DFT code", "energy_above_hull_meV_per_atom": 96, "magnetic_order": "none"}, "run_times": {"this_property": ["Our DFT code, r²SCAN single point with Bader charges (9 atoms, 686 k-points): 61 s on 4 vCPUs (Intel Xeon)."]}}